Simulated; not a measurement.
{"formula": "CaCu2GaGe", "space_group": "Imm2", "property": "plasma frequency and Fermi velocity", "method": {"name": "r²SCAN", "program": "The DFT code and BoltzTraP2 26.3.1", "known_error": "In our tests on 28 metals, its plasma frequencies missed the measured ones by 13% in the median and were mostly too high, most of all in the magnets Fe and FeSn, at 1.7 and 2.6 times the measured."}, "notes": ["BoltzTraP2 interpolated the bands from 363 irreducible k-points. The sums over the Fermi surface are at 300 K, without spin–orbit coupling. The plasma frequency is Drude's, unscreened. All electrons are taken to have one mean free path λ, which isn't calculated. Correlations that make electrons heavier are left out."], "values": {"plasma_frequency_eV": 5.5, "rms_fermi_velocity_1e5_m_per_s": 7.5, "resistivity_times_mean_free_path_1e-16_ohm_m2": 12.9, "lowest_plasma_frequency_eV": 4.78, "highest_plasma_frequency_eV": 6.22, "resistivity_times_mean_free_path_along_best_axis_1e-16_ohm_m2": 11.4, "resistivity_times_mean_free_path_along_worst_axis_1e-16_ohm_m2": 14.8}, "structure": {"cell": {"a": 4.033, "b": 4.11, "c": 10.472}, "sites": [["Ca", "2a", 0, 0, 0], ["Cu", "2a", 0, 0, 0.384], ["Cu", "2b", 0, 0.5, 0.7423], ["Ga", "2b", 0, 0.5, 0.2594], ["Ge", "2a", 0, 0, 0.6113]], "relaxed_in": "r²SCAN", "starting_structure": "a calculated one from the Alexandria database"}, "ground_state": {"method": "r²SCAN", "program": "dft", "energy_above_hull_meV_per_atom": 53, "magnetic_order": "none"}, "notes_on_the_results": {"notes": ["The plasma frequency is 6.22 eV along c, 5.40 along b and 4.78 along a, with a root mean square of 5.50. On their own k-mesh, these sums have 0.36 states per eV and atom at the Fermi level.", "The resistivity times λ is 11.4 × 10⁻¹⁶ Ω m² along c, 13.0 along b and 14.8 along a, with a harmonic mean of 12.9."]}, "run_times": {"this_property": ["r²SCAN single point with band energies, 3 runs (5 atoms, 480 k-points): from 21 s (bands at 152 k-points) to 43 s (bands at 320 k-points) on 4 vCPUs (AMD EPYC), summing to 97 s.", "BoltzTraP2, band interpolation and Boltzmann transport, 2 runs (5 atoms, 4 bands): 10 s (152 irreducible k-points) and 12 s (363 irreducible k-points) on 4 vCPUs (AMD EPYC).", "Together these used 7.9 vCPU-minutes."]}}